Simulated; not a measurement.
{"formula": "HgSnSe", "space_group": "Cmme", "property": "surface energy and work function", "of": {"face": "(0 1 0)", "terminations": ["SnSe, with Hg at 1.50 Å beneath it as cut", "Hg, with SnSe at 1.50 Å beneath it as cut"]}, "method": {"name": "r²SCAN+rVV10 on a slab", "program": "dft", "known_error": "In our r²SCAN tests, work functions were 0.2 eV too low on average and up to 0.7 (37 faces of 16 crystals), and five elements' mean surface energies within 21% of measurement; compounds' are untested."}, "notes": ["The surface stress is rough: in our test on one face of a metal, it went from 0.8 to 1.9 N/m with the mesh and the thickness.", "The cut breaks 7.6 Sn–Se (3.01 Å), 3.8 Hg–Hg (3.01 Å) and 3.8 Hg–Sn (3.36 Å) bonds per nm², for the two new faces together.", "The slab's two sides differ, so its energy and stress are their means, and any pair of numbers is in the order of the terminations.", "The slab is bare and stoichiometric. A learned potential (PET-OMat) chose its cut and starting positions, from which r²SCAN+rVV10 relaxed it, with its middle held. A reconstruction may have been missed, and no other thickness was tried.", "The values leave out spin–orbit coupling."], "caution": "Some of these results are doubtful; see the notes after them.", "values": {"mean_surface_energy_J_per_m2": 0.38, "work_function_eV": [4.19, 4.16], "mean_tensile_surface_stress_averaged_over_directions_N_per_m": 0.1, "outer_atoms_move_out_from_slab_middle_A": [{"Sn": -0.19, "Se": -0.1}, {"Hg": 0.05}]}, "structure": {"cell": {"a": 5.913, "b": 6.014, "c": 8.958}, "sites": [["Hg", "4c", 0, 0, 0], ["Sn", "4g", 0, 0.25, 0.3358], ["Se", "4g", 0, 0.25, 0.6445]], "relaxed_in": "r²SCAN+rVV10", "starting_structure": "a calculated one from the Alexandria database", "slab": {"atoms": 30, "thickness_A": 15.0, "surface_cell": {"a": 5.91, "b": 8.96, "gamma": 90.0}}}, "ground_state": {"method": "r²SCAN+rVV10", "program": "dft", "energy_above_hull_meV_per_atom": 43, "magnetic_order": "none"}, "notes_on_the_results": {"notes": ["Relaxed in a learned potential, the crystal itself gains a little by distorting, which may have lowered this surface energy by up to 0.02 J/m².", "The atoms of so soft a crystal can stay where the learned potential left them, with forces under the limit, so the outer atoms' moves are unsure.", "Another cut of this face gives 0.39 J/m².", "The remaining notes are on the crystal's structure and ground state.", "The crystal's relaxation began in space group C2/m with 6 atoms in the primitive cell, and ended within 0.03 Å of the higher symmetry of space group Cmme."]}, "run_times": {"this_property": ["The learned potential PET-OMat, first guess at the structure, which DFT may not use (6 atoms): 15 s on 4 vCPUs (AMD EPYC).", "The learned potential PET-OMat, screening and relaxations of candidate slabs, 4 runs (at most 112 atoms): from 66 s (1 face) to 4.9 min (13 faces) on 16 vCPUs, summing to 9.2 min.", "r²SCAN+rVV10 relaxation in a fixed cell, 6 runs (cell with vacuum): from 1.8 min (30 atoms, 35 k-points, 7 steps) to 6.1 min (48 atoms, 27 k-points, 13 steps) on 16 vCPUs (AMD EPYC), summing to 23 min.", "r²SCAN+rVV10 single point, 11 runs: from 27 s (6 atoms, 1,326 k-points) to 3.8 min (48 atoms, 49 k-points, cell with vacuum) on 16 vCPUs (AMD EPYC), summing to 17 min.", "Together these used 13 vCPU-hours.", "These runs were for 6 cuts of its faces together."]}}